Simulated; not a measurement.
{"step": "N2H4* → 2 NH2*", "covered_by": "PF3*, 3 in the cell, or 2.9 a nm²", "face": "Ru(0001)", "about": "Part of a network of reactions for the thermal atomic layer deposition of Ru on itself. The slab was cut from the crystal at rev-vdW-DF2's lattice (a = 2.711, c = 4.276 Å), and is 6.4 Å thick, with its lowest 50% of atoms held. In rev-vdW-DF2's tests of this slab with Cl, CO and an adatom, a finer k-mesh than the energies' moved an energy of adsorption by up to 0.01 eV (0.5%), a wider cell (where the site was the same) by 0.01 eV (0.6%), and more held layers by 0.07 eV (3.3%), where the percentages are of those energies' mean size.", "method": "Plane-wave PAW DFT in our DFT code. rev-vdW-DF2 made the structures and vibrations, from starts that learned potentials proposed, and r²SCAN+rVV10, optB88-vdW and RPBE are single points on those structures. optB88-vdW is close kin to rev-vdW-DF2, so their agreement shows little. RPBE has no dispersion, so it binds large fragments too weakly, to the slab and to each other. A star marks what is adsorbed. Energies are electronic, with no zero-point energy unless they say so. PET-MAD ran with D3 dispersion. The slab is Ru64, with its lowest 32 atoms held, in a cell of 1.02 nm² by 22.5 Å, with a dipole correction. Its k-mesh is 2×2 shifted for structures and 3×3 shifted for energies, which are extrapolated from a Gaussian smearing of 0.2 eV. Each energy had a search for lower electronic states. rev-vdW-DF2's also tested for a magnet, and the other methods have spin only where it found one. In a bond or a structure the slab's atoms are marked (s) and the layer's (l), and z is from the slab's highest atom under the layer alone. Atoms count as bonded within 1.22 times the sum of their covalent radii plus 0.1 Å, and hollows of different stacking aren't told apart. Wavenumbers are with the slab held still, so by the reduced mass the stretch of a bond to one of its atoms is too low, by up to about half where that atom is much the lighter. The layer is held still too, so the stretch of a heavy atom's bond to one of its light atoms can be several times too low. The layer's copies are spectators, and whatever the equation names is added to them. Every structure has that same count, which stay whole on the slab but are arranged anew, and its energy is taken against the layer alone, as its own search arranged it, which needn't be the lowest way. What is added can squeeze the spectators into the rest of a small cell, which can cost more than on a wide face at this coverage. Only a metal atom that is added, bare or in a complex, may bond to spectators, and not if one of its ligands is their like. Any other bond to one counts as another species, and so as another step. Whether such a layer would form, or last at a process's temperature, isn't tested here. Each reactant and product is at its lowest found, in a cell of its own with the whole layer.", "the_layer_alone_in_rev-vdW-DF2": {"copies_by_their_bonds": {"P to 1 Ru": 3}}, "search": "The learned potential PET-MAD began 18 scans and 40 guesses with the bonds half made, tried tops in 112 further arrangements of the spectators, and refined the lowest. DFT tried 3 of its lowest paths, and a lower one may exist. Moves between sites, of the spectators too, are taken to be faster than the step.", "known_errors": ["Against 15 barriers of small molecules on Ru, Rh, Ir and NiAl, derived from measurements (three are those of functionals that match molecular beams, one of them RPBE), the mean absolute error was 0.41 eV (46% of the mean size) in rev-vdW-DF2, 0.50 (55%) in r²SCAN+rVV10, 0.35 (39%) in optB88-vdW and 0.16 (18%) in RPBE. On average rev-vdW-DF2 put the 7 from the gas 0.56 eV (77%) too low, the 5 splittings on the surface 0.29 eV (31%) too low and the 3 recombinations 0.28 eV (22%) too high. In rev-vdW-DF2, 29 differences between them of over 0.2 eV (0.87 on average) were 58% off, and 86% had the right sign. So rev-vdW-DF2 missed our pass mark (0.2 eV and 25%, with differences under 50% off and 85% right in sign). RPBE met it. Trends between faces are barely tested. No measured case had a halogen, a precursor or a large ligand, or was on Mo or a silicide.", "That check is of clean faces. Among spectators only two values were checked, water's binding among O on Ru and CO's barrier to burning among O on Rh (with 0.44 of a layer, against the measured 0.5), and the mean absolute error was 0.18 eV (20% of the mean size) in rev-vdW-DF2, 0.33 (37%) in r²SCAN+rVV10, 0.18 (21%) in optB88-vdW and 0.27 (30%) in RPBE. These are too few for a pass.", "A lower arrangement may exist. A fragment that is no step's reactant has seldom had such a start.", "Of 161 random states and tops on covered faces, a search twice as long from another seed found one lower by over 0.1 eV for 29 (18%), by 1.12 eV at most, and only a higher one for 25. It found one for 1 of the 2 that had none.", "In 14 random cases with no spin in the narrower cells, VASP's r²SCAN+rVV10 gave the saddles' heights over their two ends within 0.008 eV of this program's on average (1.0% of their mean size), and 0.04 eV at worst."], "outcome": "The top is a saddle that was converged on DFT's forces, with a negative curvature along its mode. DFT relaxations from its two sides gave the structures before and after it. Those could stop at 0.05 eV/Å, so either may be a shelf and no true minimum.", "top_above_the_reactants_eV": {"covered": {"rev-vdW-DF2": 0.45, "r²SCAN+rVV10": 0.55, "optB88-vdW": 0.4, "RPBE": 0.46, "range": "0.15 eV, 32% of their mean size (0.15 eV without RPBE)"}, "clean": {"rev-vdW-DF2": 0.31, "r²SCAN+rVV10": 0.4, "optB88-vdW": 0.26, "RPBE": 0.29}}, "top_above_the_free_molecule_eV": {"covered": {"rev-vdW-DF2": -1.58, "r²SCAN+rVV10": -1.63, "optB88-vdW": -1.62, "RPBE": -0.54, "range": "1.09 eV, 81% of their mean size (0.05 eV without RPBE)", "signs": "agree"}, "clean": {"rev-vdW-DF2": -1.43, "r²SCAN+rVV10": -1.51, "optB88-vdW": -1.41, "RPBE": -0.49}}, "top_above_the_products_eV": {"covered": {"rev-vdW-DF2": 1.96, "r²SCAN+rVV10": 2.16, "optB88-vdW": 1.91, "RPBE": 1.91, "range": "0.25 eV, 13% of their mean size (0.25 eV without RPBE)"}, "clean": {"rev-vdW-DF2": 1.96, "r²SCAN+rVV10": 2.16, "optB88-vdW": 1.94, "RPBE": 1.89}}, "reaction_energy_eV": {"covered": {"rev-vdW-DF2": -1.5, "r²SCAN+rVV10": -1.62, "optB88-vdW": -1.51, "RPBE": -1.45, "range": "0.17 eV, 11% of their mean size (0.12 eV without RPBE)", "signs": "agree"}, "clean": {"rev-vdW-DF2": -1.65, "r²SCAN+rVV10": -1.76, "optB88-vdW": -1.67, "RPBE": -1.59}}, "rise_of_the_top_from_the_clean_face_eV": {"rev-vdW-DF2": -0.16, "r²SCAN+rVV10": -0.12, "optB88-vdW": -0.2, "RPBE": -0.05, "range": "0.15 eV, 113% of their mean size (0.08 eV without RPBE)", "signs": "agree"}, "rates": {"about": "By transition-state theory, at kT/h over the highest in free energy of the top and the two sides, with no tunnelling, diffusion or count of equivalent paths. Where two fragments meet, a constant is per site, and is to be multiplied by both coverages. The adsorbate's atoms vibrate harmonically on a rigid slab, with imaginary modes and those under 50 cm⁻¹ raised to that, which understates the entropy of what is loosely bound. They leave out the layer's own vibrations and the entropy of its arrangements.", "°C": [200, 300, 400], "forward": {"rev-vdW-DF2_zero_point_change_to_the_top_eV": -0.12, "rev-vdW-DF2_prefactor_over_the_top_at_300_°C_per_s": "6.6e+12", "log10_rate_constant_per_s": {"rev-vdW-DF2": [9.2, 9.9, 10.4], "r²SCAN+rVV10": [8.2, 9.1, 9.7], "optB88-vdW": [9.8, 10.4, 10.8], "RPBE": [9.2, 9.9, 10.4], "range": [1.6, 1.3, 1.1], "range_without_RPBE": [1.6, 1.3, 1.1]}}, "backward": {"rev-vdW-DF2_zero_point_change_to_the_top_eV": -0.01, "rev-vdW-DF2_prefactor_over_the_top_at_300_°C_per_s": "8.4e+12", "log10_rate_constant_per_s": {"rev-vdW-DF2": [-7.9, -4.2, -1.7], "r²SCAN+rVV10": [-10.1, -6.0, -3.2], "optB88-vdW": [-7.4, -3.8, -1.3], "RPBE": [-7.3, -3.8, -1.3], "range": [2.8, 2.2, 1.9], "range_without_RPBE": [2.7, 2.2, 1.9]}}, "from_the_gas": {"about": "Of an ideal gas that is trapped at every collision, and then either leaves or takes this step, on 15 sites a nm². It assumes a free way to where the path begins, which may be a ready hole in the layer, so the real chance may be orders of magnitude lower.", "collisions_per_site_and_s_at_10_Pa": [14000.0, 13000.0, 12000.0], "log10_chance_per_collision_if_the_way_in_is_free": {"rev-vdW-DF2": [0.0, 0.0, 0.0], "r²SCAN+rVV10": [0.0, 0.0, 0.0], "optB88-vdW": [0.0, 0.0, 0.0], "RPBE": [0.0, -0.1, -0.3], "range": [0.0, 0.1, 0.3], "range_without_RPBE": [0.0, 0.0, 0.0]}}}, "in_rev-vdW-DF2": {"apart": {"N2H4*": "N to 1 Ru (×2)", "NH2*": "N to 2 Ru"}, "along_the_path": {"before": {"eV_against_the_top_on_the_structures_mesh": -0.46, "parting_N1–N4_Å": 1.48, "bonded": "N to 1 Ru (×2)"}, "top": {"eV_against_the_top_on_the_structures_mesh": 0.0, "parting_N1–N4_Å": 1.96, "bonded": "N to 1 Ru (×2)"}, "after": {"eV_against_the_top_on_the_structures_mesh": -1.8, "parting_N1–N4_Å": 3.01, "bonded": "N to 2 Ru (×2)"}}, "at_the_top": {"bonds_to_the_slab_Å": {"N1–Ru(s)": [2.04], "N4–Ru(s)": [2.02]}, "own_bonds_Å": {"N1–H2": 1.03, "N1–H3": 1.03, "N4–H5": 1.03, "N4–H6": 1.03}, "bader_charge_e": -0.07, "bader_charges_e": {"N1": -0.82, "H2": 0.39, "H3": 0.39, "N4": -0.82, "H5": 0.4, "H6": 0.4}, "work_function_eV": {"the_layer_alone": 5.68, "with_it": 4.99}, "wavenumbers_cm-1": "345i 129 160 222 438 455 565 601 769 790 811 870 1453 1476 3315 3324 3425 3433", "to_the_nearest_spectators_Å": ["H5–F(l) 2.36", "H6–F(l) 2.41", "N1–P(l) 3.35"], "structure_Å": "N1 0.00 0.00 1.99; H2 0.63 -0.59 2.55; H3 -0.82 0.27 2.55; N4 0.99 1.69 1.96; H5 1.83 1.44 2.50; H6 0.37 2.29 2.52; Ru(s) -0.21 -0.36 0.00; Ru(s) 1.11 1.95 -0.05; F(l) 3.75 0.15 2.95; F(l) -1.80 3.24 2.92; P(l) -1.66 -2.90 2.18"}}, "doubts": ["The barrier to getting through the layer from the gas has no estimate here, and may be what limits this step."], "run_times": ["a search for a fragment's layers with the learned potential PET-MAD (96 atoms): 1,696 s on 16 vCPUs (AMD EPYC).", "anneals by molecular dynamics, and relaxations with a learned potential, and not DFT (76 atoms): 89 s on one shared H100.", "relaxations with a learned potential, and not DFT (76 atoms): 2 s on one shared H100.", "rev-vdW-DF2 relaxation of a slab in our DFT code, 4 runs (76 atoms): 71 to 138 s each on 16 vCPUs (AMD EPYC).", "rev-vdW-DF2 single point on a slab in our DFT code, with a search for lower electronic states, 3 runs (76 to 82 atoms): 54 to 242 s each on 16 vCPUs (AMD EPYC, Intel Xeon).", "a search for a fragment's poses with the learned potential PET-MAD (70 atoms): 143 s on 16 vCPUs (AMD EPYC).", "a search for a step's saddles with the learned potential PET-MAD, 2 runs (70 to 82 atoms): 854 to 1,035 s each on 16 vCPUs (AMD EPYC, Intel Xeon).", "a search for a fragment's poses among spectators with the learned potential PET-MAD (82 atoms): 398 s on 16 vCPUs (Intel Xeon).", "rev-vdW-DF2 search for a saddle and its ends in our DFT code, with the learned potential PET-MAD choosing the steps (82 atoms): 1,088 s on 16 vCPUs (AMD EPYC).", "r²SCAN+rVV10 single point on a slab in our DFT code, with a search for lower electronic states, 2 runs (76 to 82 atoms): 126 to 476 s each on 16 vCPUs (AMD EPYC, Intel Xeon).", "optB88-vdW single point on a slab in our DFT code, with a search for lower electronic states, 2 runs (76 to 82 atoms): 47 to 192 s each on 16 vCPUs (AMD EPYC, Intel Xeon).", "RPBE single point on a slab in our DFT code, with a search for lower electronic states, 2 runs (76 to 82 atoms): 32 to 42 s each on 16 vCPUs (AMD EPYC).", "rev-vdW-DF2 force constants of an adsorbate by finite differences in our DFT code (82 atoms): 1,212 s on 16 vCPUs (Intel Xeon)."]}